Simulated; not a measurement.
{"formula": "VOI", "space_group": "Pmmn", "property": "effective masses", "method": {"name": "r²SCAN+U+rVV10 without spin–orbit coupling or phonons, as the bare bands' conductivity masses, averaged over each edge's carriers at 300 K", "program": "The DFT code and BoltzTraP2 26.3.1", "known_error": "We have no test on magnets, whose masses depend strongly on the functional and the U."}, "notes": ["The layers lie in the ab plane.", "A carrier's mass is the harmonic mean over directions.", "The distance to the next band is the least at one k-point, among the states within 0.1 eV of the edge.", "The moments are held in their order, which a real crystal may have lost at 300 K. Another order, even of nearly the same energy, can halve or double a heavy mass.", "Values are capped at 50 mₑ. A heavier mass is only rough, and the interpolation's noise can make it far too light.", "These masses can depend strongly on the U, and with the same U two codes differed by a quarter in one of our tests. Real carriers in such a crystal may hop as small polarons, which are left out.", "The remaining notes are on the crystal's structure and ground state.", "In our tests on oxides, the gap in r²SCAN with a U missed measured ones by 0.5 eV on average, and was about as often too wide as too narrow.", "r²SCAN+U+rVV10 can choose the wrong magnetic order, or give one to a crystal that really has none."], "caution": "Some of these results are doubtful; see the notes after them.", "values": {"electron_mass_mₑ": 2.9, "electron_masses_by_direction_mₑ": {"along b": 1.6, "along a": 2.4, "along c": "over 50"}, "electron_mass_within_layers_mₑ": 1.9, "electron_density_of_states_mass_mₑ": 6.4, "effective_density_of_conduction_states_at_300_K_per_cm3": 4.1e+20, "distance_to_the_next_conduction_band_of_its_spin_eV": 0.0, "hole_mass_mₑ": 0.81, "hole_masses_by_direction_mₑ": {"along b": 0.38, "along a": 0.97, "along c": "over 50"}, "hole_mass_within_layers_mₑ": 0.54, "hole_density_of_states_mass_mₑ": 3.1, "effective_density_of_valence_states_at_300_K_per_cm3": 1.4e+20, "distance_to_the_next_valence_band_of_its_spin_eV": 0.0}, "structure": {"origin_choice": 2, "cell": {"a": 3.594, "b": 3.81, "c": 9.055}, "sites": [["V", "2a", 0.25, 0.25, 0.0931], ["O", "2b", 0.25, 0.75, 0.0355], ["I", "2b", 0.25, 0.75, 0.6797]], "relaxed_in": "r²SCAN+U+rVV10 (U = 1 eV on V)", "starting_structure": "a calculated one from the Open Quantum Materials Database"}, "ground_state": {"method": "r²SCAN+U+rVV10", "program": "dft", "energy_above_hull_meV_per_atom": 72, "magnetic_order": "antiferromagnetic"}, "notes_on_the_results": {"notes": ["Electrons: 1.59 mₑ along b, 2.40 along a and 260 along c, with a harmonic mean of 2.86. Within the layers the mass runs from 1.59 mₑ along b to 2.40 along a, with a harmonic mean of 1.91. Their density-of-states mass, with all bands and valleys, is 6.44 mₑ. At the edge's own wavevector, the next band of its spin lies 0.03 eV higher. Among the states within 0.1 eV of the edge, that vertical distance falls to zero.", "Holes: 0.38 mₑ along b, 0.97 along a and 77 along c, with a harmonic mean of 0.81. Within the layers the mass runs from 0.38 mₑ along b to 0.97 along a, with a harmonic mean of 0.54. Their density-of-states mass, with all bands and valleys, is 3.09 mₑ. At the edge's own wavevector, the next band of its spin lies 0.02 eV lower. Among the states within 0.1 eV of the edge, that vertical distance falls to zero.", "The gap of these bands, 0.69 eV, is well under HSE06's, 1.70, but HSE06 can overstate the gaps of such compounds, so either may be the nearer.", "The magnetic cell is twice as large as the crystal's primitive cell. That folds the bands, so the next band can be the same one, brought from another wavevector."]}, "run_times": {"this_property": ["r²SCAN+U+rVV10 single point with band energies, 7 runs (12 atoms, 168 k-points, spin-polarised): from 15 s (bands at 1 k-point) to 59 s (bands at 320 k-points) on 16 vCPUs (Intel Xeon), summing to 4.3 min.", "BoltzTraP2, band interpolation and Boltzmann transport (12 atoms, 8 bands, 699 irreducible k-points): 31 s on 4 vCPUs (AMD EPYC).", "Together these used 72 vCPU-minutes."]}}